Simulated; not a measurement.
{"formula": "SrCaV2O6", "space_group": "Pmc2_1", "property": "electronic permittivity and Born charges", "method": {"name": "HSE06 perturbation theory, with the ions held, on the structure from r²SCAN+U (U = 1 eV on V), in its magnetic order", "program": "dft", "known_error": "In our tests of HSE06 on 15 magnetic insulators, beside four in which it gave no value or didn't finish, the electronic permittivity was typically 6% from the measured one, and no crystal's mean error was much over 10%, except in two compounds of Eu, whose values were 20 and 51% too high."}, "notes": ["The indices and the reflectance, at normal incidence, hold well below the gap and above the vibrations, and the polarisability is by Clausius and Mossotti's relation. A single permittivity is a mean over directions, and the single index and the reflectance follow from the mean electronic permittivity. The principal indices are listed lowest first, and the birefringence is their spread.", "Tensors have x along a and y in the plane of a and b, and a Born tensor is that of the atom at its site's listed position, with a row for each direction of the field. An element's sites are numbered in the structure's order.", "The structure's stability wasn't tested in HSE06.", "The remaining notes are on the crystal's structure and ground state.", "r²SCAN+U can choose the wrong magnetic order, or give one to a crystal that really has none.", "A U can give moments to a compound with one d electron that really has none, as it does the metal SrVO₃, and VO₂, whose ions really pair."], "caution": "Some of these results are doubtful; see the notes after them.", "structure": {"cell": {"a": 7.793, "b": 5.37, "c": 5.335}, "sites": [["Sr", "2a", 0, 0.2481, 0], ["Ca", "2b", 0.5, 0.2476, 0.034], ["V", "4c", 0.2547, 0.2485, 0.5128], ["O", "2a", 0, 0.2844, 0.5135], ["O", "2b", 0.5, 0.1979, 0.5042], ["O", "4c", 0.2359, 0.0359, 0.2421], ["O", "4c", 0.2786, 0.4639, 0.7803]], "relaxed_in": "r²SCAN+U (U = 1 eV on V)", "starting_structure": "a calculated one from the Alexandria database"}, "values": {"electronic_permittivity": 5.81, "refractive_index": 2.41, "principal_refractive_indices": [2.351, 2.417, 2.459], "birefringence": 0.108, "reflectance_below_the_gap": 0.171, "electronic_polarisability_Å3_per_formula_unit": 16.4, "electronic_permittivity_tensor": [[5.53, 0, 0], [0, 5.84, 0], [0, 0, 6.05]], "born_charges_e": [{"site": "Sr", "mean": 2.55, "tensor": [[2.51, 0, 0], [0, 2.54, 0.16], [0, -0.42, 2.6]]}, {"site": "Ca", "mean": 2.49, "tensor": [[2.44, 0, 0], [0, 2.48, 0.23], [0, -0.47, 2.56]]}, {"site": "V", "mean": 6.59, "tensor": [[6.07, -0.33, 0.11], [0.42, 6.62, 1.29], [0.2, 0.53, 7.07]]}, {"site": "O1", "mean": -2.88, "tensor": [[-4.97, 0, 0], [0, -1.84, -0.07], [0, -0.02, -1.85]]}, {"site": "O2", "mean": -2.88, "tensor": [[-5.09, 0, 0], [0, -1.79, -0.08], [0, 0.01, -1.76]]}, {"site": "O3", "mean": -3.14, "tensor": [[-1.79, 0.01, -0.11], [-0.1, -3.66, -1.95], [-0.13, -1.83, -3.99]]}, {"site": "O4", "mean": -3.08, "tensor": [[-1.73, 0.02, -0.06], [-0.17, -3.65, -1.93], [-0.17, -1.74, -3.86]]}]}, "ground_state": {"method": "r²SCAN+U", "program": "dft", "energy_above_hull_meV_per_atom": 30, "magnetic_order": "antiferromagnetic"}, "notes_on_the_results": {"notes": ["Where the gap without exact exchange is narrow or closed, as it is here, HSE06's electronic permittivity can be far off."]}, "run_times": {"this_property": ["HSE06 single point (20 atoms, 36 k-points, spin-polarised): 4.8 min on 16 vCPUs (AMD EPYC).", "HSE06 DFPT permittivity and Born charges with their ground state (20 atoms, 36 k-points, further k-points of its own for the field's response, spin-polarised): 8.8 min on 32 vCPUs (AMD EPYC).", "Together these used 6.0 vCPU-hours."]}}